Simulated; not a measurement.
{"formula": "BaRhPdSn2", "space_group": "I-4m2", "property": "Bader charges", "method": {"name": "r²SCAN, with Bader's analysis of the density", "program": "our DFT code", "known_error": "In our tests on over 100 crystals, our DFT code's and VASP's mean charges of an element differed by 0.01 e in the median, and by about 0.3 e at most, in perchlorates, where our DFT code's match a calculation with all the electrons."}, "notes": ["A Bader charge is not an oxidation state: in a salt it's usually smaller, and in an alloy it also counts how the atoms share the space.", "Our own script averages the atoms' charges, and gives any maximum of the density on a bond between two like atoms of a non-metal or metalloid to those atoms.", "Electrons between the atoms, as in an electride, count as an atom's unless the density has a maximum there.", "The values leave out spin–orbit coupling."], "values": {"mean_charges_e": {"Ba": 1.32, "Rh": -0.78, "Pd": -0.71, "Sn": 0.09}, "mean_basin_volumes_Å3": {"Ba": 27.2, "Rh": 23.7, "Pd": 22.9, "Sn": 25.7}}, "structure": {"cell": {"a": 4.687, "c": 11.39}, "sites": [["Ba", "2a", 0, 0, 0], ["Rh", "2c", 0, 0.5, 0.25], ["Pd", "2d", 0, 0.5, 0.75], ["Sn", "4e", 0, 0, 0.3564]], "relaxed_in": "r²SCAN", "starting_structure": "a calculated one from the Alexandria database"}, "ground_state": {"method": "r²SCAN", "program": "our DFT code", "energy_above_hull_meV_per_atom": 42, "magnetic_order": "none"}, "run_times": {"this_property": ["Our DFT code, r²SCAN single point with Bader charges (5 atoms, 864 k-points): 47 s on 4 vCPUs (Intel Xeon)."]}}